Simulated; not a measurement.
{"material": "InP/Cd₀.₄₃₇₅Mg₀.₅₆₂₅Se on InP(110)", "family": "junctions between semiconductors of different families", "design": {"substrate": "InP", "face": "110", "first": "InP", "second": "Cd0.4375Mg0.5625Se"}, "junction": "InP/Cd₀.₄₃₇₅Mg₀.₅₆₂₅Se on InP(110)", "substrate": "InP", "face": "110", "method": "VASP. Each layer is strained to the substrate's lattice and relaxed in r²SCAN+rVV10. Its band edges are HSE06's, plus the shift that spin–orbit coupling gives the valence edge in r²SCAN. A superlattice of the two, relaxed in r²SCAN, lines them up. An alloy's conduction edge is the centre of its lowest unfolded valley. Its valence edge comes from the centre of its cell's three top levels, split again by the standard three-band formula, with its parents' calculated splitting under this strain and the cell's own strength of spin–orbit coupling.", "check_against_measurements": {"summary": "Against 14 measured junctions between families, the barrier for holes missed by 0.38 eV on average and by up to 0.75. Ten have germanium or its tin alloy as one side, six of them from one laboratory, and all ten steps came out too large in size. Only two join a III–V to a II–VI, and both came out about 0.2 eV too small. The other two, with silicon and copper chloride, came out 0.6 eV too small, and silicon-rich layers were left out of these rules after that was seen. Ten were measured on (001), where the offset depends on the interface's make-up, and all were calculated on (110). Barriers for electrons missed by 0.34 on average, their changes were no better than predicting none, and the gaps weren't scored.", "properties": {"barrier for holes": {"bar": "missed, with values 0.38 eV off on average against a bar of 0.34, though its error in a change is 0.17 where predicting no change has 0.49", "least_change_taken_as_resolved": "0.65 eV"}}, "failed": {"barrier for electrons": "an error in a change of 0.34 eV, against a bar of 0.17 and 0.33 for predicting no change"}}, "limits": "The atoms are at rest and the interfaces abrupt. Each layer is taken as coherent and uniform, whether or not it could be grown so. This method's gaps are mostly too small, by up to about 0.3 eV in cubic III–V compounds, 0.5 in cubic II–VI ones and 0.9 in ZnO, so it can close a narrow gap that is really open. Real interfaces between families mix and dope each other, which is left out. Against the centre of the top levels in cells of 256 atoms, in r²SCAN without spin–orbit coupling, an alloy's valence edge was mostly within 0.04 eV, but up to 0.12 too low in alloys of very unlike anions, whose highest, partly localised level lay up to 0.18 above it. The small cell also mixes the valleys, so the conduction edge can lie 0.3 eV above the cell's lowest level, and is then uncertain by about 0.1.", "definition": "A barrier is the step in energy that a carrier meets in passing from the first layer into the second, as the mean of the superlattice's two interfaces. For electrons it is the second layer's conduction edge less the first's, and for holes the first layer's valence edge less the second's.", "barriers_eV": {"HSE06": {"electrons": 0.257, "holes": 0.877}, "HSE06 with spin–orbit coupling": {"electrons": 0.257, "holes": 0.817}}, "alignment_as_calculated": "of type I, with both carriers in the first layer, though its smaller barrier is near enough to zero for the method's error to change the type", "first_layer": {"material": "InP", "cell": "four atoms", "unstrained_a_by_Vegards_law_A": 5.885, "mean_strain_in_plane_percent": 0.0, "strain_along_growth_axis_percent": -0.0, "mean_tensile_stress_in_plane_GPa": -0.0, "mean_bond_lengths_A": {"In–P": 2.548}, "band_gap_eV": {"HSE06": 1.411, "HSE06 with spin–orbit coupling": 1.384}, "HSE06_valleys_above_conduction_edge_eV": {"Γ": [0.0], "L": [0.81, 0.81, 0.81, 0.81], "X": [0.97, 0.97, 0.97], "Δ": [1.04, 1.04, 1.04]}, "r2SCAN_splitting_of_top_two_valence_bands_eV": 0.0, "structure_before_relaxing": {"cell_A": [[4.161, 0.0, 0.0], [0.0, 5.885, 0.0], [0.0, 0.0, 4.161]], "symbols": ["In", "P", "In", "P"], "positions_A": [[0.0, 0.0, 1.04], [0.0, 1.471, 3.121], [2.081, 2.942, 3.121], [2.081, 4.414, 1.04]]}, "structure_after_relaxing": {"cell_A": [[4.161, 0.0, 0.0], [0.0, 5.885, 0.0], [0.0, 0.0, 4.161]], "symbols": ["In", "P", "In", "P"], "positions_A": [[0.0, 0.0, 1.04], [0.0, 1.471, 3.121], [2.081, 2.942, 3.121], [2.081, 4.414, 1.04]]}}, "second_layer": {"material": "Cd0.4375Mg0.5625Se", "cell": "one special quasirandom structure of 32 atoms", "unstrained_a_by_Vegards_law_A": 6.013, "mean_strain_in_plane_percent": -2.13, "strain_along_growth_axis_percent": 2.13, "mean_tensile_stress_in_plane_GPa": -1.6, "mean_bond_lengths_A": {"Cd–Se": 2.633, "Mg–Se": 2.552}, "band_gap_eV": {"HSE06": 2.546, "HSE06 with spin–orbit coupling": 2.458}, "HSE06_valleys_above_conduction_edge_eV": {"Γ": [0.0], "X": [1.47, 1.47, 1.31], "Δ": [1.63, 1.63, 1.48], "L": [1.76, 1.76, 1.48, 1.49]}, "splitting_of_top_two_valence_bands_from_its_parents_under_this_strain_eV": 0.111, "small_cells_own_highest_level_above_the_valence_edge_eV": 0.035, "structure_before_relaxing": {"cell_A": [[8.323, 0.0, 0.0], [0.0, 11.77, 0.0], [0.0, 0.0, 8.614]], "symbols": ["Cd", "Se", "Cd", "Se", "Mg", "Se", "Mg", "Se", "Cd", "Se", "Cd", "Se", "Mg", "Se", "Cd", "Se", "Cd", "Se", "Mg", "Se", "Mg", "Se", "Mg", "Se", "Mg", "Se", "Cd", "Se", "Mg", "Se", "Mg", "Se"], "positions_A": [[0.0, 0.0, 1.077], [0.0, 1.471, 3.23], [2.081, 2.942, 3.23], [2.081, 4.414, 1.077], [0.0, 0.0, 5.384], [0.0, 1.471, 7.537], [2.081, 2.942, 7.537], [2.081, 4.414, 5.384], [0.0, 5.885, 1.077], [0.0, 7.356, 3.23], [2.081, 8.828, 3.23], [2.081, 10.299, 1.077], [0.0, 5.885, 5.384], [0.0, 7.356, 7.537], [2.081, 8.828, 7.537], [2.081, 10.299, 5.384], [4.161, 0.0, 1.077], [4.161, 1.471, 3.23], [6.242, 2.942, 3.23], [6.242, 4.414, 1.077], [4.161, 0.0, 5.384], [4.161, 1.471, 7.537], [6.242, 2.942, 7.537], [6.242, 4.414, 5.384], [4.161, 5.885, 1.077], [4.161, 7.356, 3.23], [6.242, 8.828, 3.23], [6.242, 10.299, 1.077], [4.161, 5.885, 5.384], [4.161, 7.356, 7.537], [6.242, 8.828, 7.537], [6.242, 10.299, 5.384]]}, "structure_after_relaxing": {"cell_A": [[8.323, 0.0, 0.0], [0.0, 11.77, 0.0], [0.0, 0.0, 8.685]], "symbols": ["Cd", "Se", "Cd", "Se", "Mg", "Se", "Mg", "Se", "Cd", "Se", "Cd", "Se", "Mg", "Se", "Cd", "Se", "Cd", "Se", "Mg", "Se", "Mg", "Se", "Mg", "Se", "Mg", "Se", "Cd", "Se", "Mg", "Se", "Mg", "Se"], "positions_A": [[-0.023, 0.081, 1.068], [-0.056, 1.461, 3.312], [2.091, 2.985, 3.277], [2.131, 4.375, 1.033], [-0.013, 0.035, 5.441], [-0.01, 1.515, 7.537], [2.083, 2.958, 7.587], [2.082, 4.428, 5.494], [-0.023, 5.887, 1.068], [-0.003, 7.267, 3.312], [2.092, 8.849, 3.28], [2.083, 10.283, 1.08], [-0.012, 5.86, 5.439], [-0.05, 7.318, 7.535], [2.101, 8.828, 7.573], [2.085, 10.369, 5.431], [4.187, 0.082, 1.064], [4.227, 1.449, 3.314], [6.242, 2.999, 3.261], [6.173, 4.33, 1.077], [4.177, 0.033, 5.441], [4.17, 1.507, 7.531], [6.239, 2.996, 7.574], [6.238, 4.385, 5.419], [4.164, 5.909, 1.084], [4.161, 7.227, 3.274], [6.229, 8.86, 3.294], [6.243, 10.215, 1.036], [4.169, 5.874, 5.446], [4.222, 7.271, 7.596], [6.234, 8.828, 7.579], [6.241, 10.315, 5.497]]}}, "superlattice_before_relaxing": {"cell_A": [[8.323, 0.0, 0.0], [0.0, 11.77, 0.0], [0.0, 0.0, 34.014]], "symbols": ["In", "P", "In", "P", "In", "P", "In", "P", "In", "P", "In", "P", "In", "P", "In", "P", "In", "P", "In", "P", "In", "P", "In", "P", "In", "P", "In", "P", "In", "P", "In", "P", "In", "P", "In", "P", "In", "P", "In", "P", "In", "P", "In", "P", "In", "P", "In", "P", "In", "P", "In", "P", "In", "P", "In", "P", "In", "P", "In", "P", "In", "P", "In", "P", "Cd", "Se", "Cd", "Se", "Mg", "Se", "Mg", "Se", "Cd", "Se", "Cd", "Se", "Mg", "Se", "Cd", "Se", "Cd", "Se", "Mg", "Se", "Mg", "Se", "Mg", "Se", "Mg", "Se", "Cd", "Se", "Mg", "Se", "Mg", "Se", "Cd", "Se", "Cd", "Se", "Mg", "Se", "Mg", "Se", "Cd", "Se", "Cd", "Se", "Mg", "Se", "Cd", "Se", "Cd", "Se", "Mg", "Se", "Mg", "Se", "Mg", "Se", "Mg", "Se", "Cd", "Se", "Mg", "Se", "Mg", "Se"], "positions_A": [[0.0, 0.0, 1.04], [0.0, 1.471, 3.121], [2.081, 2.942, 3.121], [2.081, 4.414, 1.04], [0.0, 0.0, 5.202], [0.0, 1.471, 7.282], [2.081, 2.942, 7.282], [2.081, 4.414, 5.202], [0.0, 0.0, 9.363], [0.0, 1.471, 11.444], [2.081, 2.942, 11.444], [2.081, 4.414, 9.363], [0.0, 0.0, 13.524], [0.0, 1.471, 15.605], [2.081, 2.942, 15.605], [2.081, 4.414, 13.524], [0.0, 5.885, 1.04], [0.0, 7.356, 3.121], [2.081, 8.828, 3.121], [2.081, 10.299, 1.04], [0.0, 5.885, 5.202], [0.0, 7.356, 7.282], [2.081, 8.828, 7.282], [2.081, 10.299, 5.202], [0.0, 5.885, 9.363], [0.0, 7.356, 11.444], [2.081, 8.828, 11.444], [2.081, 10.299, 9.363], [0.0, 5.885, 13.524], [0.0, 7.356, 15.605], [2.081, 8.828, 15.605], [2.081, 10.299, 13.524], [4.161, 0.0, 1.04], [4.161, 1.471, 3.121], [6.242, 2.942, 3.121], [6.242, 4.414, 1.04], [4.161, 0.0, 5.202], [4.161, 1.471, 7.282], [6.242, 2.942, 7.282], [6.242, 4.414, 5.202], [4.161, 0.0, 9.363], [4.161, 1.471, 11.444], [6.242, 2.942, 11.444], [6.242, 4.414, 9.363], [4.161, 0.0, 13.524], [4.161, 1.471, 15.605], [6.242, 2.942, 15.605], [6.242, 4.414, 13.524], [4.161, 5.885, 1.04], [4.161, 7.356, 3.121], [6.242, 8.828, 3.121], [6.242, 10.299, 1.04], [4.161, 5.885, 5.202], [4.161, 7.356, 7.282], [6.242, 8.828, 7.282], [6.242, 10.299, 5.202], [4.161, 5.885, 9.363], [4.161, 7.356, 11.444], [6.242, 8.828, 11.444], [6.242, 10.299, 9.363], [4.161, 5.885, 13.524], [4.161, 7.356, 15.605], [6.242, 8.828, 15.605], [6.242, 10.299, 13.524], [8.3, 0.081, 17.713], [8.267, 1.461, 19.957], [2.091, 2.985, 19.923], [2.131, 4.375, 17.678], [8.31, 0.035, 22.086], [8.312, 1.515, 24.182], [2.083, 2.958, 24.233], [2.082, 4.428, 22.139], [8.3, 5.887, 17.713], [8.32, 7.267, 19.957], [2.092, 8.849, 19.926], [2.083, 10.283, 17.726], [8.31, 5.86, 22.085], [8.272, 7.318, 24.181], [2.101, 8.828, 24.218], [2.085, 10.369, 22.076], [4.187, 0.082, 17.709], [4.227, 1.449, 19.959], [6.242, 2.999, 19.906], [6.173, 4.33, 17.722], [4.177, 0.033, 22.086], [4.17, 1.507, 24.176], [6.239, 2.996, 24.22], [6.238, 4.385, 22.064], [4.164, 5.909, 17.729], [4.161, 7.227, 19.92], [6.229, 8.86, 19.939], [6.243, 10.215, 17.682], [4.169, 5.874, 22.091], [4.222, 7.271, 24.241], [6.234, 8.828, 24.225], [6.241, 10.315, 22.142], [8.3, 0.081, 26.397], [8.267, 1.461, 28.642], [2.091, 2.985, 28.607], [2.131, 4.375, 26.363], [8.31, 0.035, 30.771], [8.312, 1.515, 32.867], [2.083, 2.958, 32.917], [2.082, 4.428, 30.824], [8.3, 5.887, 26.397], [8.32, 7.267, 28.641], [2.092, 8.849, 28.61], [2.083, 10.283, 26.41], [8.31, 5.86, 30.769], [8.272, 7.318, 32.865], [2.101, 8.828, 32.903], [2.085, 10.369, 30.76], [4.187, 0.082, 26.394], [4.227, 1.449, 28.644], [6.242, 2.999, 28.59], [6.173, 4.33, 26.407], [4.177, 0.033, 30.77], [4.17, 1.507, 32.86], [6.239, 2.996, 32.904], [6.238, 4.385, 30.749], [4.164, 5.909, 26.414], [4.161, 7.227, 28.604], [6.229, 8.86, 28.624], [6.243, 10.215, 26.366], [4.169, 5.874, 30.775], [4.222, 7.271, 32.925], [6.234, 8.828, 32.909], [6.241, 10.315, 30.827]]}, "superlattice_after_relaxing": {"cell_A": [[8.323, 0.0, 0.0], [0.0, 11.77, 0.0], [0.0, 0.0, 34.014]], "symbols": ["In", "P", "In", "P", "In", "P", "In", "P", "In", "P", "In", "P", "In", "P", "In", "P", "In", "P", "In", "P", "In", "P", "In", "P", "In", "P", "In", "P", "In", "P", "In", "P", "In", "P", "In", "P", "In", "P", "In", "P", "In", "P", "In", "P", "In", "P", "In", "P", "In", "P", "In", "P", "In", "P", "In", "P", "In", "P", "In", "P", "In", "P", "In", "P", "Cd", "Se", "Cd", "Se", "Mg", "Se", "Mg", "Se", "Cd", "Se", "Cd", "Se", "Mg", "Se", "Cd", "Se", "Cd", "Se", "Mg", "Se", "Mg", "Se", "Mg", "Se", "Mg", "Se", "Cd", "Se", "Mg", "Se", "Mg", "Se", "Cd", "Se", "Cd", "Se", "Mg", "Se", "Mg", "Se", "Cd", "Se", "Cd", "Se", "Mg", "Se", "Cd", "Se", "Cd", "Se", "Mg", "Se", "Mg", "Se", "Mg", "Se", "Mg", "Se", "Cd", "Se", "Mg", "Se", "Mg", "Se"], "positions_A": [[-0.02, -0.03, 1.121], [-0.002, 1.538, 3.112], [2.081, 3.012, 3.08], [2.08, 4.41, 0.963], [-0.001, 0.051, 5.185], [-0.001, 1.525, 7.265], [2.08, 2.997, 7.259], [2.081, 4.466, 5.177], [-0.001, 0.055, 9.347], [-0.001, 1.52, 11.433], [2.08, 2.995, 11.423], [2.08, 4.467, 9.343], [-0.0, 0.055, 13.524], [-0.001, 1.521, 15.6], [2.084, 2.934, 15.494], [2.082, 4.488, 13.494], [-0.004, 5.827, 1.115], [-0.003, 7.413, 3.097], [2.081, 8.88, 3.1], [2.081, 10.344, 1.028], [-0.0, 5.94, 5.18], [-0.0, 7.409, 7.263], [2.081, 8.88, 7.27], [2.081, 10.347, 5.188], [-0.001, 5.938, 9.343], [-0.001, 7.414, 11.421], [2.08, 8.885, 11.428], [2.08, 10.355, 9.348], [0.0, 5.951, 13.509], [-0.002, 7.389, 15.596], [2.101, 8.784, 15.513], [2.082, 10.355, 13.517], [4.182, -0.03, 1.124], [4.163, 1.539, 3.113], [6.242, 3.012, 3.085], [6.242, 4.398, 0.961], [4.162, 0.051, 5.184], [4.161, 1.526, 7.262], [6.241, 2.998, 7.262], [6.242, 4.468, 5.18], [4.161, 0.055, 9.342], [4.161, 1.523, 11.425], [6.242, 2.995, 11.429], [6.242, 4.466, 9.348], [4.16, 0.056, 13.51], [4.161, 1.51, 15.589], [6.237, 2.934, 15.501], [6.239, 4.489, 13.501], [4.166, 5.827, 1.11], [4.164, 7.412, 3.095], [6.242, 8.892, 3.077], [6.242, 10.294, 0.96], [4.161, 5.941, 5.182], [4.161, 7.408, 7.268], [6.241, 8.88, 7.262], [6.242, 10.346, 5.176], [4.161, 5.939, 9.353], [4.161, 7.413, 11.435], [6.241, 8.885, 11.427], [6.241, 10.354, 9.344], [4.16, 5.962, 13.535], [4.162, 7.333, 15.672], [6.219, 8.784, 15.508], [6.239, 10.358, 13.515], [8.316, 0.1, 17.673], [8.266, 1.396, 19.986], [2.088, 2.919, 19.969], [2.12, 4.364, 17.737], [8.306, -0.012, 22.113], [8.316, 1.473, 24.2], [2.084, 2.916, 24.251], [2.085, 4.39, 22.168], [8.304, 5.952, 17.656], [8.322, 7.202, 19.993], [2.092, 8.783, 19.949], [2.082, 10.23, 17.74], [8.308, 5.809, 22.116], [8.265, 7.275, 24.202], [2.098, 8.782, 24.226], [2.085, 10.329, 22.086], [4.17, 0.102, 17.668], [4.228, 1.389, 19.984], [6.245, 2.928, 19.948], [6.197, 4.322, 17.782], [4.179, -0.01, 22.11], [4.165, 1.462, 24.196], [6.236, 2.936, 24.238], [6.24, 4.331, 22.09], [4.173, 5.896, 17.731], [4.164, 7.162, 19.953], [6.232, 8.792, 19.983], [6.243, 10.211, 17.751], [4.179, 5.824, 22.123], [4.225, 7.227, 24.261], [6.231, 8.785, 24.245], [6.239, 10.273, 22.171], [8.301, 0.037, 26.414], [8.264, 1.423, 28.66], [2.09, 2.944, 28.62], [2.134, 4.329, 26.374], [8.309, -0.016, 30.769], [8.319, 1.443, 32.894], [2.08, 2.941, 32.951], [2.083, 4.381, 30.84], [8.299, 5.838, 26.416], [8.32, 7.211, 28.669], [2.094, 8.793, 28.619], [2.082, 10.235, 26.423], [8.31, 5.81, 30.793], [8.28, 7.289, 32.889], [2.083, 8.89, 32.994], [2.082, 10.326, 30.758], [4.185, 0.037, 26.415], [4.228, 1.407, 28.67], [6.24, 2.952, 28.605], [6.177, 4.271, 26.42], [4.176, -0.017, 30.782], [4.164, 1.446, 32.901], [6.242, 2.956, 32.925], [6.24, 4.329, 30.76], [4.174, 5.845, 26.415], [4.163, 7.165, 28.604], [6.227, 8.804, 28.628], [6.243, 10.171, 26.379], [4.174, 5.82, 30.77], [4.207, 7.288, 32.877], [6.243, 8.836, 32.938], [6.241, 10.272, 30.821]]}, "run_times": ["r²SCAN+rVV10 relaxation of a strained layer in VASP, 2 runs (4 to 32 atoms): 53 to 2,751 s each on 16 vCPUs (AMD EPYC, Intel Xeon).", "r²SCAN and HSE06 levels of a strained layer in VASP, 2 runs (4 to 32 atoms): 90 to 1,408 s each on 16 vCPUs (Intel Xeon).", "r²SCAN levels of a strained layer, without and with spin–orbit coupling, in VASP, 2 runs (4 to 32 atoms): 52 to 1,055 s each on 16 vCPUs (AMD EPYC, Intel Xeon).", "r²SCAN relaxation of the superlattice in VASP (128 atoms): 4,135 s on 60 vCPUs (Intel Xeon)."]}